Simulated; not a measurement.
{"formula": "NdNi9In2", "space_group": "P4/mbm", "property": "relaxed structure and formation energy", "method": {"name": "r²SCAN", "program": "our DFT code", "known_error": "On magnetic metals in our tests, it missed measured formation enthalpies by 0.08 eV per atom and volumes by 2% on average. Its competing phases and elements may have used any of our builds. Put on one zero, their energies agreed within 0.13 meV per atom in nine of ten, but about one magnetic run in fifty ended in another state."}, "notes": ["A learned potential took the relaxation's first steps, and DFT finished it. No distortion of lower symmetry was looked for, except any that an order of spins or orbitals brings, so the crystal may be unstable against one.", "The hull is built from a list of measured and predicted phases of these elements, in the same method. Most of those were relaxed by a learned potential and then loosely by DFT, which in a few left the potential's cell as it was.", "The states at the Fermi level are averaged over about 0.1 eV.", "A label such as Ni1 counts that element's sites, in the structure's order.", "The formation energy is relative to double hcp Nd, ferromagnetic fcc Ni and tetragonal In.", "Our list of phases has no other structure of this formula, so none was compared.", "Nd is calculated as trivalent, with its 4f electrons held in the core, so their moment and levels are left out. Its PAW file is pslibrary's, regenerated with an added f projector that was set by agreement with VASP.", "Holding 4f in the core leaves false steps in formation energy from one lanthanide to the next. The energy above the hull mostly cancels these steps. A frozen 4f shell overstates the lanthanides' contraction.", "r²SCAN can give a metal moments that are too large, or that the real one lacks, and can choose the wrong order."], "values": {"formation_energy_eV_per_atom": -0.203, "energy_above_hull_meV_per_atom": 0, "band_gap_eV": 0.0, "states_at_fermi_level_per_eV_per_atom": 0.77, "unenhanced_sommerfeld_coefficient_mJ_per_K2_per_mol_of_atoms": 1.81, "density_g_per_cm3": 9.16, "volume_Å3_per_atom": 13.63, "magnetic_order_without_4f_moments": "antiferromagnetic", "kind_of_order_is_decided_in_this_method": true, "net_moment_without_4f_moments_μB_per_formula_unit": 0.0, "dimensions_of_bonding": 3, "is_polar": false, "nearest_neighbours_Å": {"Ni–Ni": 2.36, "Ni–In": 2.63, "Nd–Ni": 3.03}, "neighbours": {"Nd": "16 Ni (8 at 3.03 and 8 at 3.26 Å) and 4 In at 3.24 Å", "Ni1": "8 Ni (4 at 2.36 and 4 at 2.45 Å) and 4 In at 2.83 Å [icosahedron]", "Ni2": "8 Ni at 2.45 to 2.61 Å, 2 In at 2.84 Å and 2 Nd at 3.03 Å [distorted icosahedron]", "Ni3": "7 Ni at 2.36 to 2.50 Å, 3 In (1 at 2.63 and 2 at 2.78 Å) and 2 Nd at 3.26 Å [icosahedron]", "In": "12 Ni at 2.63 to 2.84 Å, 1 In at 2.88 Å and 2 Nd at 3.24 Å"}, "lowest_mixture_of_other_formulas": [{"formula": "NdNi5In", "space_group": "P6_3/mmc", "share_of_atoms": 0.583, "formation_energy_eV_per_atom": -0.275, "structure_is_by_analogy": true}, {"formula": "Ni", "share_of_atoms": 0.25}, {"formula": "NiIn", "space_group": "P6/mmm", "share_of_atoms": 0.167, "formation_energy_eV_per_atom": -0.222, "structure_is_from": "the Materials Project"}], "energy_above_that_mixture_meV_per_atom": -5}, "structure": {"cell": {"a": 8.19, "c": 4.877}, "sites": [["Nd", "2a", 0, 0, 0], ["Ni", "2c", 0, 0.5, 0.5], ["Ni", "8j", 0.0661, 0.2089, 0.5], ["Ni", "8k", 0.1758, 0.6758, 0.2534], ["In", "4g", 0.3759, 0.8759, 0]], "relaxed_in": "r²SCAN", "before_relaxation": {"source": "a calculated one from the Materials Project", "space_group": "P4/mbm", "cell": {"a": 8.281, "c": 4.861}, "sites": [["Nd", "2a", 0, 0, 0], ["Ni", "2c", 0, 0.5, 0.5], ["Ni", "8j", 0.0644, 0.2088, 0.5], ["Ni", "8k", 0.1766, 0.6766, 0.2481], ["In", "4g", 0.376, 0.876, 0]]}}, "notes_on_the_results": {"notes": ["The relaxed crystal is itself among the listed phases, one from the Materials Project, and the Materials Project or the COD lists a sample in its space group."]}, "run_times": {"relaxation_and_ground_state": ["The learned potential PET-OMat, first guess at the structure, which DFT may not use (24 atoms): 8 s on 4 vCPUs (AMD EPYC).", "Our DFT code, r²SCAN single point, 2 runs (24 atoms): 27 s (128 k-points, light settings) and 30 s (45 k-points, spin-polarised) on 4 vCPUs.", "Our DFT code, r²SCAN single point, 72 runs (spin-polarised): from 16 s (24 atoms, 128 k-points, light settings) to 2.3 min (48 atoms, 64 k-points, light settings) on 16 vCPUs, summing to 71 min.", "Our DFT code, r²SCAN relaxation, 2 runs (spin-polarised, 5 steps): 37 s (24 atoms, 128 k-points) and 3.9 min (48 atoms, 150 k-points) on 16 vCPUs (AMD EPYC).", "Our DFT code, r²SCAN single point, 8 runs (spin-polarised, light settings): from 3.1 min to 8.6 min (both of those: 24 atoms, 128 k-points) on 16 vCPUs, summing to 40 min.", "Our DFT code, r²SCAN single point, 7 runs (spin-polarised, light settings): from 5.6 min to 24 min (both of those: 24 atoms, 128 k-points) on 32 vCPUs, summing to 80 min.", "Our DFT code, r²SCAN single point, with its SCF unconverged, 3 runs (24 atoms, 128 k-points, spin-polarised, light settings): 6.8 to 16 min each on 16 vCPUs (AMD EPYC), summing to 36 min.", "Our DFT code, r²SCAN single point with band energies (48 atoms, 150 k-points, bands at 58 k-points, spin-polarised): 3.6 min on 16 vCPUs (AMD EPYC).", "Together these used 84 vCPU-hours."]}}